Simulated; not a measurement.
{"formula": "NaCdScF6", "space_group": "P4_2nm", "property": "refractive index and optical absorption", "method": {"name": "r²SCAN by independent particles, moved to HSE06's gap, without excitons, local fields, phonons or spin–orbit coupling", "program": "dft", "known_error": "In our tests on 54 crystals with direct gaps over 1.2 eV, it missed the refractive index measured below the gap by 3% on average, while Abbe numbers were about a quarter too high, and absorption near the edge was often only half the measured."}, "notes": ["The onsets rest on HSE06's gap, which is too narrow in such halides, and leave out excitons, which lower a real edge and so take back part of that error. In our tests on five, that gap lay from 1.5 eV under the measured edge of absorption to 0.3 above it.", "The remaining notes are on the crystal's structure and ground state.", "The gap of a halide in r²SCAN is typically 25 to 35% too narrow, by our tests."], "structure": {"cell": {"a": 5.025, "c": 10.109}, "sites": [["Na", "2a", 0, 0, 0], ["Cd", "2a", 0, 0, 0.3309], ["Sc", "2a", 0, 0, 0.6656], ["F", "4c", 0.185, 0.185, 0.5128], ["F", "4c", 0.1902, 0.1902, 0.8146], ["F", "4c", 0.2154, 0.2154, 0.1697]], "relaxed_in": "r²SCAN", "starting_structure": "a calculated one from the Alexandria database"}, "values": {"refractive_index_at_long_wavelengths": 1.46, "electronic_permittivity": 2.14, "refractive_index_at_589_nm": 1.47, "refractive_index_at_589_nm_by_polarisation": {"across c": 1.46, "along c": 1.49}, "birefringence_at_long_wavelengths": 0.026, "birefringence_at_589_nm": 0.027, "abbe_number": 76, "onset_of_direct_absorption_at_1_per_μm_eV": 8.06, "onset_above_band_gap_eV": 0.55, "onset_of_direct_absorption_at_10_per_μm_eV": 8.5, "direct_absorption_at_589_nm_per_μm": 0, "efficiency_of_an_ideal_solar_cell_0.5_μm_thick_by_direct_absorption_percent": 0.0}, "ground_state": {"method": "r²SCAN", "program": "dft", "energy_above_hull_meV_per_atom": 20, "magnetic_order": "none"}, "notes_on_the_results": {"notes": ["Every transition is moved up by 1.43 eV, which makes the least direct gap 7.62 eV, as in HSE06. The band gap in HSE06 is 7.51 eV, and without phonons nothing is absorbed between the two.", "The transition across r²SCAN's least direct gap, at Γ, is forbidden or nearly so: its Kane energy 2|p|²/m is under 0.01 eV. The first transition at that point whose mean Kane energy is 1 eV or more lies 0.51 eV higher.", "Direct absorption that is under 1 per μm, but can still matter in a thick piece, begins at the least direct gap of 7.62 eV.", "The polarisations' onsets lie close together: their spread, from where one reaches 1 per μm to where all do, is 0.08 eV.", "Up to 15 eV, the mean ε₂, smoothed by 0.1 eV, has peaks of 3.3 at 9.6 eV, 2.0 at 10.8 eV and 2.1 at 12.0 eV."]}, "run_times": {"this_property": ["HSE06 single point with band energies (18 atoms, 18 k-points, bands at 4 k-points): 18 s on 16 vCPUs (Intel Xeon).", "r²SCAN single point with independent-particle optics (18 atoms, 64 k-points, 151 bands, k·p interpolation between the k-points): 69 s on 4 vCPUs (Intel Xeon).", "r²SCAN single point with independent-particle optics (18 atoms, 64 k-points, 1 k-point for the optics, 48 empty bands): 32 s on 4 vCPUs (Intel Xeon).", "Together these used 12 vCPU-minutes."]}}